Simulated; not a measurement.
{"material": "amorphous AlYO₃ on 4H-SiC", "family": "amorphous insulators on GaN and silicon carbide", "design": {"channel": "4H-SiC", "host": "Y", "guest": "Al", "share": 0.5, "nitrogen": 0}, "what": "one cell of amorphous AlYO₃", "formula": "Al22Y22O66", "method": "Quenched from the melt with the learned potential PET-MAD, which also gave the vibrations, and relaxed with its cell in r²SCAN (our DFT code). The gap with vibrations is from one snapshot, so its difference from the gap at rest is noisy. A gap is at Γ. It passes over one filled level for every 20 anions, and up to as many empty ones that are spread over fewer than ten atoms. The optical permittivity is from r²SCAN in VASP.", "check_against_measurements": {"summary": "Barriers for holes were compared with 18 photoemission values from three groups, mostly of simple oxides on GaN. A change of insulator within one group's values was 0.63 eV off, against 1.03 eV for predicting no change, but among the metal oxides alone it was hardly better than predicting no change. Barriers for electrons failed the same check (1.6 eV off, no better than no change), and oxynitrides, the interface's own dipole and the other properties are unchecked.", "properties": {"barrier for holes": {"bar": "missed, with an error in a change of 0.63 eV, where 0.5 was allowed and predicting no change gives 1.03", "least_change_taken_as_resolved": "0.65 eV"}}, "failed": {"barrier for electrons": "an error in a change of 1.63 eV, against a bar of 0.50 and 1.60 for predicting no change"}}, "known_limit": "Against 12 measured cases on GaN and SiC, ten of this method's conduction edges were within about 0.8 eV, as often high as low. MgO's was about 3 eV too low, and that of an oxide of Al and Ti 1.5 eV too high. So a change in the barrier for electrons between insulators was no better than predicting none.", "caveats": ["By our own rule, a cell is partly crystallised if its cations' strongest Bragg peak is over half a perfect crystal's. Glassy ones have 0.15 to 0.4 of it, and some lie between.", "The hybrid's gaps of these glasses can miss those of real films by about 2 eV either way. Silica's is 9.9 eV against a measured 8.9 (Afanas'ev and Stesmans, 2000), and MgO's barriers on GaN are 2.3 eV for holes and 0.1 for electrons, against a measured 1.2 and 2.8 (Supardan and colleagues, 2019)."], "quench_ps": 13.8, "partly_crystallised": false, "density_g_cm3": 3.924, "optical_permittivity_zz": 3.146, "gap_ev": {"r2scan": 4.288, "hse06": 5.331, "dielectric_dependent_pbe0": 6.699, "dielectric_dependent_pbe0_with_vibrations": 6.468}, "cations": {"Al": {"anions_around": 4.136, "median_bond_angstrom": 1.778}, "Y": {"anions_around": 6.318, "median_bond_angstrom": 2.307}}, "largest_force_left_ev_angstrom": 0.017, "structure_from_learned_potential": {"lattice_angstrom": [[11.556, 0.0, 0.0], [0.0, 11.556, 0.0], [0.0, 0.0, 11.556]], "sites_fractional": [["Al", 0.9544, 0.026, 0.2977], ["O", 0.9138, 0.8396, 0.0922], ["O", 0.5616, 0.0526, 0.2955], ["Al", 0.3199, 0.3352, 0.4975], ["O", 0.8862, 0.6306, 0.453], ["O", 0.8755, 0.7119, 0.7324], ["O", 0.8039, 0.3008, 0.8675], ["Y", 0.5458, 0.4494, 0.3024], ["O", 0.5661, 0.2869, 0.1967], ["O", 0.7563, 0.5501, 0.1721], ["O", 0.5354, 0.6189, 0.0894], ["O", 0.3296, 0.2016, 0.1978], ["O", 0.2103, 0.8059, 0.4461], ["O", 0.3942, 0.7066, 0.5032], ["Y", 0.5646, 0.7829, 0.991], ["Al", 0.9574, 0.2931, 0.2543], ["Y", 0.2247, 0.4194, 0.2705], ["O", 0.2836, 0.446, 0.595], ["Al", 0.3574, 0.8485, 0.4255], ["Y", 0.3879, 0.1037, 0.354], ["O", 0.9758, 0.4088, 0.3468], ["Al", 0.434, 0.2894, 0.1268], ["Al", 0.7006, 0.9869, 0.8857], ["O", 0.9669, 0.6556, 0.2467], ["Y", 0.7009, 0.1926, 0.2769], ["O", 0.2724, 0.0366, 0.7224], ["O", 0.6947, 0.9351, 0.0258], ["O", 0.0666, 0.754, 0.6001], ["O", 0.7208, 0.1669, 0.6505], ["Y", 0.1041, 0.122, 0.8026], ["Y", 0.432, 0.4974, 0.9693], ["O", 0.5057, 0.6434, 0.8359], ["O", 0.1323, 0.2842, 0.6937], ["O", 0.6678, 0.3325, 0.4047], ["Al", 0.355, 0.2698, 0.8595], ["Al", 0.0603, 0.4047, 0.0278], ["O", 0.6546, 0.8635, 0.8062], ["Y", 0.72, 0.3477, 0.5865], ["O", 0.3475, 0.9766, 0.5155], ["O", 0.3215, 0.9317, 0.2924], ["O", 0.5337, 0.0232, 0.6543], ["Y", 0.3907, 0.0277, 0.8877], ["Al", 0.5837, 0.1643, 0.7371], ["O", 0.0989, 0.5235, 0.733], ["O", 0.5924, 0.3202, 0.7382], ["Al", 0.9923, 0.5571, 0.3657], ["Al", 0.5418, 0.7155, 0.4793], ["Y", 0.6985, 0.6656, 0.7697], ["Y", 0.7654, 0.6698, 0.3116], ["O", 0.3871, 0.4335, 0.1554], ["Al", 0.7906, 0.9118, 0.1389], ["O", 0.9026, 0.3532, 0.6032], ["O", 0.1575, 0.5071, 0.0935], ["Y", 0.056, 0.7032, 0.7822], ["Al", 0.6369, 0.9068, 0.6573], ["Al", 0.1933, 0.6473, 0.0457], ["O", 0.071, 0.7056, 0.9754], ["Al", 0.3887, 0.0842, 0.6259], ["O", 0.1953, 0.2897, 0.419], ["O", 0.2555, 0.1704, 0.9207], ["O", 0.0957, 0.9013, 0.8119], ["O", 0.1447, 0.5704, 0.3799], ["O", 0.0338, 0.0784, 0.983], ["O", 0.7336, 0.6687, 0.9657], ["O", 0.9513, 0.4936, 0.9688], ["O", 0.4438, 0.2908, 0.9782], ["O", 0.7495, 0.4853, 0.7416], ["O", 0.2683, 0.7312, 0.7158], ["O", 0.2667, 0.973, 0.0445], ["O", 0.0381, 0.2959, 0.9193], ["O", 0.4149, 0.8486, 0.8873], ["O", 0.387, 0.4144, 0.3866], ["Y", 0.2273, 0.6278, 0.544], ["O", 0.6111, 0.607, 0.4002], ["Y", 0.0767, 0.8978, 0.0059], ["Y", 0.941, 0.4104, 0.7838], ["Y", 0.1759, 0.1369, 0.0999], ["O", 0.2192, 0.7637, 0.1463], ["O", 0.624, 0.4482, 0.9604], ["Y", 0.0327, 0.2521, 0.5237], ["Y", 0.1963, 0.8905, 0.6335], ["O", 0.9596, 0.1707, 0.3522], ["O", 0.6296, 0.7639, 0.5952], ["O", 0.6995, 0.8329, 0.2356], ["O", 0.7814, 0.9437, 0.6193], ["O", 0.9513, 0.9015, 0.3898], ["O", 0.5885, 0.0877, 0.8725], ["O", 0.078, 0.3049, 0.1543], ["Al", 0.6826, 0.3843, 0.8394], ["Al", 0.2053, 0.4156, 0.7211], ["O", 0.513, 0.8371, 0.3871], ["O", 0.8398, 0.2698, 0.1625], ["Y", 0.0938, 0.8072, 0.3011], ["O", 0.305, 0.4083, 0.8347], ["Al", 0.3696, 0.7165, 0.8285], ["O", 0.3922, 0.202, 0.5229], ["Al", 0.8361, 0.0716, 0.6852], ["Al", 0.5635, 0.9033, 0.2606], ["Y", 0.8789, 0.1903, 0.99], ["Al", 0.3248, 0.8792, 0.149], ["O", 0.0799, 0.9924, 0.2119], ["O", 0.8263, 0.0385, 0.2124], ["O", 0.3037, 0.6416, 0.9458], ["O", 0.8293, 0.0534, 0.841], ["Al", 0.6678, 0.5581, 0.0511], ["O", 0.9809, 0.1017, 0.6451], ["O", 0.4233, 0.1819, 0.7539], ["Y", 0.9068, 0.6474, 0.0626], ["Y", 0.8923, 0.7928, 0.5587], ["O", 0.4759, 0.8695, 0.1375]]}, "structure_after_r2scan": {"lattice_angstrom": [[11.637, 0.147, 0.016], [0.147, 11.556, 0.136], [0.016, 0.136, 11.348]], "sites_fractional": [["Al", 0.9544, 0.0219, 0.2996], ["O", 0.9045, 0.8424, 0.0832], ["O", 0.5639, 0.051, 0.2902], ["Al", 0.3196, 0.3351, 0.4973], ["O", 0.8866, 0.6245, 0.4579], ["O", 0.8819, 0.6852, 0.7397], ["O", 0.807, 0.3104, 0.8538], ["Y", 0.5379, 0.4547, 0.2951], ["O", 0.5584, 0.2881, 0.1988], ["O", 0.7654, 0.5435, 0.1726], ["O", 0.5407, 0.6045, 0.1022], ["O", 0.3269, 0.2012, 0.197], ["O", 0.2118, 0.8084, 0.4506], ["O", 0.3966, 0.7096, 0.5133], ["Y", 0.5642, 0.7773, 0.9964], ["Al", 0.9569, 0.2932, 0.2469], ["Y", 0.2208, 0.4205, 0.2686], ["O", 0.2912, 0.4481, 0.5943], ["Al", 0.3565, 0.8516, 0.4313], ["Y", 0.3929, 0.1041, 0.3547], ["O", 0.9832, 0.4075, 0.3395], ["Al", 0.4288, 0.2892, 0.1261], ["Al", 0.6996, 0.9864, 0.8919], ["O", 0.964, 0.6568, 0.2478], ["Y", 0.6978, 0.193, 0.2736], ["O", 0.2745, 0.0332, 0.7302], ["O", 0.6835, 0.9332, 0.0346], ["O", 0.065, 0.7559, 0.6029], ["O", 0.7222, 0.1644, 0.65], ["Y", 0.1112, 0.1342, 0.8012], ["Y", 0.4349, 0.4963, 0.9665], ["O", 0.5056, 0.6439, 0.837], ["O", 0.1519, 0.2785, 0.6768], ["O", 0.6694, 0.3339, 0.3986], ["Al", 0.3562, 0.2703, 0.8615], ["Al", 0.064, 0.4083, 0.0139], ["O", 0.6586, 0.864, 0.8096], ["Y", 0.7206, 0.346, 0.5807], ["O", 0.3437, 0.9793, 0.5196], ["O", 0.3212, 0.9379, 0.2942], ["O", 0.5365, 0.025, 0.6505], ["Y", 0.3913, 0.0274, 0.8953], ["Al", 0.5821, 0.1632, 0.7343], ["O", 0.1025, 0.5242, 0.7204], ["O", 0.5889, 0.3181, 0.7332], ["Al", 0.9927, 0.5549, 0.3672], ["Al", 0.5421, 0.7164, 0.4838], ["Y", 0.6961, 0.6665, 0.7705], ["Y", 0.762, 0.6583, 0.316], ["O", 0.3792, 0.4334, 0.1489], ["Al", 0.7861, 0.9117, 0.1443], ["O", 0.9039, 0.3584, 0.5966], ["O", 0.154, 0.5066, 0.0911], ["Y", 0.0635, 0.7001, 0.7888], ["Al", 0.6418, 0.9098, 0.6574], ["Al", 0.1965, 0.6482, 0.053], ["O", 0.0749, 0.7118, 0.9843], ["Al", 0.3877, 0.0833, 0.629], ["O", 0.1969, 0.2914, 0.4172], ["O", 0.258, 0.174, 0.9285], ["O", 0.0876, 0.9003, 0.8102], ["O", 0.1416, 0.5764, 0.3828], ["O", 0.0377, 0.0892, 0.9806], ["O", 0.7302, 0.6656, 0.9675], ["O", 0.9555, 0.5045, 0.9587], ["O", 0.4497, 0.2905, 0.9761], ["O", 0.7347, 0.4881, 0.7272], ["O", 0.2639, 0.7345, 0.7209], ["O", 0.2624, 0.9668, 0.0447], ["O", 0.0393, 0.3087, 0.8981], ["O", 0.4182, 0.8483, 0.8883], ["O", 0.3828, 0.4154, 0.3817], ["Y", 0.2291, 0.6302, 0.5496], ["O", 0.6066, 0.6038, 0.4045], ["Y", 0.0667, 0.9037, 0.0042], ["Y", 0.9284, 0.4399, 0.7696], ["Y", 0.1753, 0.1299, 0.1081], ["O", 0.2275, 0.7546, 0.1602], ["O", 0.6274, 0.4465, 0.9574], ["Y", 0.0348, 0.2538, 0.5193], ["Y", 0.1873, 0.8971, 0.6361], ["O", 0.9687, 0.1683, 0.3462], ["O", 0.6368, 0.7676, 0.594], ["O", 0.6999, 0.8274, 0.2426], ["O", 0.788, 0.9422, 0.6255], ["O", 0.9533, 0.8983, 0.3967], ["O", 0.5872, 0.0869, 0.8734], ["O", 0.0722, 0.3025, 0.1403], ["Al", 0.6778, 0.3842, 0.8312], ["Al", 0.2066, 0.4125, 0.717], ["O", 0.5105, 0.8397, 0.391], ["O", 0.8372, 0.2694, 0.1587], ["Y", 0.0929, 0.797, 0.3075], ["O", 0.3005, 0.4086, 0.8373], ["Al", 0.3698, 0.7203, 0.8304], ["O", 0.3943, 0.2014, 0.5221], ["Al", 0.8401, 0.071, 0.6897], ["Al", 0.5636, 0.9018, 0.2611], ["Y", 0.8842, 0.2018, 0.9815], ["Al", 0.3228, 0.8746, 0.1547], ["O", 0.0749, 0.9816, 0.2086], ["O", 0.8239, 0.0351, 0.2186], ["O", 0.3059, 0.6431, 0.9501], ["O", 0.8274, 0.0539, 0.8493], ["Al", 0.6731, 0.5494, 0.0531], ["O", 0.9828, 0.1056, 0.6483], ["O", 0.4213, 0.1809, 0.7545], ["Y", 0.906, 0.6507, 0.0621], ["Y", 0.892, 0.7863, 0.5624], ["O", 0.4736, 0.8626, 0.1415]]}, "run_times": ["r²SCAN and HSE06 on the channel's crystal in our DFT code (8 atoms): 8 s on 16 vCPUs (Intel Xeon).", "melt, quench and vibrations of the glass with PET-MAD, 6 runs (110 atoms): 1,494 to 2,301 s each on 4 vCPUs (AMD EPYC).", "r²SCAN relaxation of the glass in our DFT code, 6 runs (110 atoms): 90 to 662 s each on 16 vCPUs (AMD EPYC, Intel Xeon).", "levels of the glass in our DFT code, once with HSE06 and twice with dielectric-dependent PBE0, 6 runs (110 atoms): 173 to 328 s each on 16 vCPUs (AMD EPYC, Intel Xeon).", "melt and quench of the insulator on the channel with PET-MAD, 10 runs (280 atoms): 1,130 to 1,272 s each on 16 vCPUs (AMD EPYC).", "r²SCAN relaxation of the stack in our DFT code, 10 runs (376 atoms): 143 to 517 s each on 16 vCPUs (AMD EPYC, Intel Xeon)."]}